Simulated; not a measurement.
{"formula": "Sr2TaNbO6", "space_group": "Fm-3m", "property": "band gap", "method": {"name": "HSE06, without phonons or spin–orbit coupling, but for the values that name the coupling", "program": "dft", "known_error": "In our tests HSE06 closed several narrow gaps, of up to 0.3 eV, and an optical one of 0.75 eV. A zero can also be false where the real crystal has a lower symmetry."}, "notes": ["The calculation keeps the crystal's symmetry, so it could miss a gap that needs orbitals or charges to order, or atoms to pair."], "structure": {"cell": {"a": 8.073}, "sites": [["Sr", "8c", 0.25, 0.25, 0.25], ["Ta", "4a", 0, 0, 0], ["Nb", "4b", 0.5, 0.5, 0.5], ["O", "24e", 0.2481, 0, 0]], "relaxed_in": "r²SCAN", "starting_structure": "a calculated one from the Alexandria database"}, "values": {"band_gap_eV": 0.0, "band_gap_with_spin_orbit_eV": 0.0}, "ground_state": {"method": "r²SCAN", "program": "dft", "energy_above_hull_meV_per_atom": 47, "band_gap_eV": 0.0, "band_gap_with_spin_orbit_eV": 0.0, "magnetic_order": "none"}, "notes_on_the_results": {"notes": ["When HSE06 is made self-consistent with spin–orbit coupling, there is still no gap."]}, "run_times": {"this_property": ["HSE06 single point with band energies (10 atoms, 5×5×5 k-mesh, bands at 5 k-points): 14 s on 16 vCPUs (AMD EPYC).", "HSE06 single point (10 atoms, 5×5×5 k-mesh): 10 s on 16 vCPUs (AMD EPYC).", "r²SCAN+SOC single point with band energies (10 atoms, 6×6×6 k-mesh, with a search for the band edges over many further k-points): 6 s on 16 vCPUs (AMD EPYC).", "HSE06+SOC single point with band energies (10 atoms, 5×5×5 k-mesh, bands at 2 k-points): 81 s on 16 vCPUs (AMD EPYC).", "Together these used 30 vCPU-minutes."]}}